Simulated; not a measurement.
{"formula": "Ga3VO7", "space_group": "R3m", "property": "point defect", "of": {"defect": "O vacancy", "site": ["O", "9b", 0.2031, 0.7969, 0.774]}, "method": {"name": "HSE06 supercell at one k-point, with the atoms held where r²SCAN left them after a search in PBEsol, and corrected for its size", "program": "VASP 6.6.1, with our DFT code for the band gap and the permittivities, and pydefect 0.10.1 for the correction", "known_error": "Seven anion vacancies' levels were 0.5 eV from measured ones on average."}, "notes": ["Charges from +2 to 0 were calculated, in a supercell of 66 atoms whose images lie 9.6 Å apart. There, at one mean-value k-point, away from Γ, VASP relaxed nine defect structures with PBEsol, and then, with r²SCAN, the best at each charge that the defect held. A relaxation stops, often at its first step in the second functional, once it is predicted to gain under 4 meV more in the first or 8 meV in the second, and that gain is counted. One that runs out of steps may have up to 50 meV left. The size correction (after Kumagai and Oba) uses a static permittivity of 8.5 to 10.7 by axis. Of two sites it is on the one that is lowest at a charge of +2, by 3.20 eV in PBEsol. Its other charges were started only there, and on another site its levels may differ.", "In such a compound of V, HSE06's gap may be too wide as well as too narrow, and the levels' depths err with it.", "The remaining notes are on the crystal's structure and ground state.", "In our tests on thirteen oxides of pentavalent V, the gap in r²SCAN was from 13% narrower than the measured one to 30% wider, and more often wider."], "caution": "Some of these results are doubtful; see the notes after them.", "structure": {"cell": {"a": 8.074, "c": 6.941}, "sites": [["Ga", "9b", 0.1253, 0.8747, 0], ["V", "3a", 0, 0, 0.594], ["O", "3a", 0, 0, 0.8521], ["O", "9b", 0.2031, 0.7969, 0.774], ["O", "9b", 0.2201, 0.7799, 0.1869]], "relaxed_in": "r²SCAN", "starting_structure": "a calculated one, made by putting other elements into a structure from the Materials Project or the Crystallography Open Database and relaxing it with the learned potential PET-OMat"}, "values": {"host_band_gap_eV": 5.0, "stable_charges": [2, 1, 0], "further_charges_may_be_stable": true, "transition_levels": [{"charges": "+2/+1", "above_valence_band_eV": 2.98, "below_conduction_band_eV": 2.01}, {"charges": "+1/0", "above_valence_band_eV": 4.87, "below_conduction_band_eV": 0.12}]}, "ground_state": {"method": "r²SCAN", "program": "our DFT code", "energy_above_hull_meV_per_atom": 22, "magnetic_order": "none"}, "notes_on_the_results": {"notes": ["The perfect crystal gains by a distortion that a defect or a carrier set off in another calculation, so it is probably unstable at 0 K, and these numbers are for the undistorted form.", "VASP then ran HSE06 on four of the defect's structures and on the perfect cell, with the atoms held. Those are the states that were stable in r²SCAN or might become so, and the hybrid hasn't tested any other charge. The valence-band top is the perfect cell's highest level, moved by r²SCAN's step from its k-point to the true top, and the gap of 5.0 eV is HSE06's by our DFT code.", "As the Fermi level rises through the gap, the defect's charge goes from +2 to +1, then 0. (+2/+1) lies 2.98 eV above the valence-band top and 2.01 eV below the conduction-band bottom. (+1/0) lies 4.87 eV above the valence-band top and 0.12 eV below the conduction-band bottom. No negative state was found to be stable in the gap.", "Counting from the valence-band top, the study from r²SCAN's energies, in the same gap, has (+2/+1) at 3.36 eV; (+1/0) at 4.15 eV.", "At a charge of +2, its 3 nearest Ga (at first 1.91 to 1.94 Å away) move by 0.4 to 0.6 Å outwards. At a charge of +1, with one unpaired electron and 91% of the atoms' spin on one V, its 3 nearest Ga (at first 1.91 to 1.94 Å away) move by 0.2 to 0.8 Å outwards. At a charge of 0, its 3 nearest Ga (at first 1.91 to 1.94 Å away) move by up to 0.8 Å outwards and 0.4 Å inwards.", "It didn't settle on every site, so a lower one may have been missed. No run was made at a negative charge, since the search stops where PBEsol shows no level of the defect's own for more electrons, so such a state isn't ruled out."]}, "run_times": {"this_property": ["Our DFT code, r²SCAN single point (11 atoms, 100 k-points): 4 s on 4 vCPUs (Intel Xeon 6975P-C).", "Our DFT code, HSE06 single point with band energies (11 atoms, 54 k-points, bands at 3 k-points): 33 s on 16 vCPUs (AMD EPYC).", "Our DFT code, r²SCAN single point with band energies (11 atoms, 175 k-points, bands at 4 k-points): 9 s on 4 vCPUs (AMD EPYC).", "Our DFT code, r²SCAN DFPT Γ-point phonons, permittivity and Born charges with their ground state (11 atoms, 100 k-points, further k-points of its own for the field's response): 16 s on 16 vCPUs (AMD EPYC).", "pydefect, finite-size charge corrections, 14 runs: 2 to 3 s each on 4 vCPUs (AMD EPYC), summing to 35 s.", "Its runs, timed or not, include those on the perfect crystal, and the semilocal search for the defect's structures."]}}